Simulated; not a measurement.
{"formula": "CeMn2Ge4O12", "space_group": "P4/nbm", "property": "a calculation that gave no result", "of": {"calculation": "the electrons' response", "settings": {"functional": "hse06"}}, "method": {"name": "the electrons' response in HSE06, for the crystal as relaxed in r²SCAN+U (U = 1 eV on Ce and 1.7 eV on Mn)", "program": "dft"}, "notes": ["The remaining notes are on the crystal's structure and ground state.", "In our tests on oxides of divalent Mn or Ni, the gap in r²SCAN with a U was mostly too narrow, by up to 1.8 eV.", "r²SCAN+U can choose the wrong magnetic order, or give one to a crystal that really has none."], "structure": {"origin_choice": 2, "cell": {"a": 9.876, "c": 4.912}, "sites": [["Ce", "2a", 0.25, 0.25, 0], ["Mn", "4e", 0, 0, 0], ["Ge", "8l", 0.5245, 0.25, 0.5], ["O", "8m", 0.1303, 0.8697, 0.3279], ["O", "16n", 0.0633, 0.1658, 0.2451]], "relaxed_in": "r²SCAN+U (U = 1 eV on Ce and 1.7 eV on Mn)", "starting_structure": "a calculated one from the Materials Project"}, "ground_state": {"method": "r²SCAN+U", "program": "dft", "energy_above_hull_meV_per_atom": 0, "magnetic_order": "antiferromagnetic"}, "notes_on_the_results": {"notes": ["It was stopped before it finished."]}, "run_times": {"this_calculation": ["HSE06 single point, unfinished (76 atoms, 3×3×3 k-mesh, spin-polarised): 5.0 h on 16 vCPUs (Intel Xeon)."]}}